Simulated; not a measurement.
{"formula": "SrLaI4", "space_group": "C2/c", "property": "surface energy and work function", "of": {"face": "(1 1 -1)", "termination": "I, with I at 1.42 Å beneath it as cut"}, "method": {"name": "r²SCAN+rVV10 on a slab", "program": "dft", "known_error": "In our r²SCAN tests, work functions were 0.2 eV too low on average and up to 0.7 (37 faces of 16 crystals), and five elements' mean surface energies within 21% of measurement; compounds' are untested."}, "notes": ["The surface stress is rough: in our test on one face of a metal, it went from 0.8 to 1.9 N/m with the mesh and the thickness.", "The cut isn't flat, but goes round some atoms.", "The cut breaks 5.6 La–I (3.30 to 3.42 Å), 2.8 Sr–I (3.52 Å) and 1.4 La–La (3.72 Å) bonds per nm², for the two new faces together.", "The slab is bare and stoichiometric. A learned potential (PET-OMat) chose its cut and starting positions, from which r²SCAN+rVV10 relaxed it. A reconstruction may have been missed, and no other thickness was tried.", "The values leave out spin–orbit coupling."], "caution": "Some of these results are doubtful; see the notes after them.", "values": {"surface_energy_J_per_m2": 0.35, "work_function_eV": null, "tensile_surface_stress_averaged_over_directions_N_per_m": 0.3, "outer_atoms_move_out_from_slab_middle_A": {"I": 0.01}}, "structure": {"cell": {"a": 10.236, "b": 14.862, "c": 7.437, "beta": 124.59}, "sites": [["Sr", "4e", 0, 0.1357, 0.25], ["La", "4e", 0, 0.5001, 0.25], ["I", "8f", 0.1234, 0.321, 0.5925], ["I", "8f", 0.1936, 0.0626, 0.7631]], "relaxed_in": "r²SCAN+rVV10", "starting_structure": "a measured one from the Crystallography Open Database", "slab": {"atoms": 24, "thickness_A": 13.1, "surface_cell": {"a": 8.58, "b": 9.02, "gamma": 113.4}}}, "ground_state": {"method": "r²SCAN+rVV10", "program": "dft", "energy_above_hull_meV_per_atom": 0, "magnetic_order": "none"}, "notes_on_the_results": {"notes": ["The crystal has next to no gap, but the slab has one of 0.43 eV, and its Fermi level is taken at the middle of that. So its levels are unreliable, and aren't given as values.", "The atoms of so soft a crystal can stay where the learned potential left them, with forces under the limit, so the outer atoms' moves are unsure.", "Another cut of this face gives 0.41 J/m².", "The remaining notes are on the crystal's structure and ground state.", "The ground state's bands, in r²SCAN+rVV10, touch or overlap only slightly, and that functional can close a real gap."]}, "run_times": {"this_property": ["The learned potential PET-OMat, first guess at the structure, which DFT may not use (12 atoms): 11 s on 4 vCPUs (AMD EPYC).", "The learned potential PET-OMat, screening and relaxations of candidate slabs, 3 runs (at most 128 atoms): from 34 s (1 face) to 5.5 min (15 faces) on 16 vCPUs, summing to 7.1 min.", "r²SCAN+rVV10 relaxation in a fixed cell, 4 runs (24 atoms, cell with vacuum): from 45 s (20 k-points, 4 steps) to 64 s (20 k-points, 6 steps) on 16 vCPUs (AMD EPYC), summing to 3.6 min.", "r²SCAN+rVV10 single point, 7 runs: from 49 s (12 atoms, 432 k-points) to 74 s (24 atoms, 48 k-points, cell with vacuum) on 16 vCPUs (AMD EPYC), summing to 6.8 min.", "r²SCAN+rVV10 single point with band energies, 2 runs (24 atoms, 42 k-points, bands at 17 k-points, cell with vacuum): 70 s to 1.7 min each on 16 vCPUs (AMD EPYC).", "Together these used 5.4 vCPU-hours.", "These runs were for 4 cuts of its faces together."]}}